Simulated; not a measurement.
{"formula": "Mn3O4", "space_group": "I4_1/amd", "property": "how the gap and the moments change with volume and pressure", "method": {"name": "a calculation under pressure, starting from the crystal as relaxed in BLYP", "program": "our DFT code", "run_in": "BLYP", "as_run": ["Our DFT code calculated the response to pressure, in BLYP."], "in_general": "The crystal is held at 2% less and more volume, or 1% if its gap is narrow, with its shape and atoms relaxed, in the ground state's own method and magnetic order. The gap is that method's own, and not a hybrid's. No slope counts where the two sides differ widely, as when another band edge or spin state takes over. Our DFT code or VASP gives each cell's forces, stress, moments and levels. Our DFT code relaxes the atoms, and our own scripts do so for VASP, whose stress they correct for its cutoff. They also choose the cells and take differences."}, "notes": ["Our DFT code calculated the response to pressure, in BLYP."], "values": {"gap's_slope_with_the_logarithm_of_the_volume_in_eV": 2.9, "gap's_slope_with_pressure_in_meV_per_GPa": -30.1, "least_direct_gap's_slope_with_the_logarithm_of_the_volume_in_eV": 3.81, "growth_of_the_moments_for_1%_more_volume_in_%": 0.23, "bulk_modulus_under_hydrostatic_pressure_in_GPa": 96}, "structure": {"origin_choice": 2, "cell": {"a": 5.796, "c": 9.785}, "sites": [["Mn", "4a", 0, 0.75, 0.125], ["Mn", "8d", 0, 0, 0.5], ["O", "16h", 0, 0.0268, 0.2525]], "relaxed_in": "BLYP", "starting_structure": "a measured one from the Crystallography Open Database"}, "notes_on_the_results": {"notes": ["Under pressure: with 2% less and more volume (steps of 0.02 in ln V), and the shape and atoms relaxed, in the same magnetic order, the pressure changes by +2.08 and −1.77 GPa, which is a bulk modulus of 96.4 GPa. Each 1% of volume changes a by 0.12% and c by 0.74%.", "The BLYP gap changes by −62 meV when squeezed and by +54 meV when stretched, so dE/d ln V is 2.90 eV and dE/dP is −30.1 meV per GPa.", "The least direct gap changes by −85 meV when squeezed and by +68 meV when stretched, so its dE/d ln V is 3.81 eV and its dE/dP is −39.6 meV per GPa.", "The integral of the spin density's size, which is 1.71 μB per atom, changes by −0.50% when squeezed and by +0.43% when stretched, so d ln m/d ln V is 0.23."]}, "run_times": {"this_calculation": ["Our DFT code, BLYP relaxation in a fixed cell, 9 runs (28 atoms, 140 k-points, spin-polarised): from 94 s (2 steps) to 6.5 min (6 steps) on 16 vCPUs, summing to 37 min.", "Our DFT code, BLYP single point with band energies, 3 runs (28 atoms, 140 k-points, spin-polarised): from 89 s (bands at 62 k-points) to 2.4 min (bands at 95 k-points) on 16 vCPUs (AMD EPYC), summing to 5.8 min.", "Together these used 11 vCPU-hours."]}}